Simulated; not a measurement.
{"formula": "MgRh2Sn4", "space_group": "R-3m", "property": "orbital make-up of the electronic states", "method": {"name": "r²SCAN, with Löwdin's projections of the states", "program": "our DFT code", "known_error": "In our tests on 61 crystals, our DFT code and VASP agreed within 0.05 eV on a centre and 1 point on a share nine times in ten, but another choice of orbitals often changes a share by 10 to 60% of itself, and typically moves a centre by 0.1 eV, or by 0.3 for an early metal's d and 0.7 for a metal's p."}, "notes": ["Our DFT code projects the states on free atoms' orbitals, made orthogonal by Löwdin's method, and our own script averages over energy, so counts and shares are approximate.", "A shell's centre is the mean energy of the middle 80% of its filled states, over all its element's atoms, and its marks are the means around their 10% and 90% points. Its count includes its share of the bonds, so a formally empty shell has one too.", "Energies are from the Fermi level, and states are counted down to −12 eV, or −17 for Sn 5s and Sn 5p. A shell may have gaps between its marks, so its centre is a mean and needn't be a level. Weight in a distant band can pull a mark far out, and the centre too.", "Densities of states are of both spins, and are converged to about 5%, except beside narrow peaks and in dips. Those at the Fermi level are averaged over about 0.1 eV, so beside a steep edge they take in its tail.", "The rest of the states lies in shells that aren't named, such as most elements' outer s, or in no orbital, as between the atoms. Most metals' empty p shells aren't projected on, so their neighbours' counts and shares take in part of that weight.", "These states are calculated without spin–orbit coupling, which would split Sn 5p."], "values": {"filled_shells": {"Rh 4d": {"electrons_per_atom": 8.6, "centre_eV": -2.62, "lower_mark_eV": -4.5, "upper_mark_eV": -1.1}, "Sn 5s": {"electrons_per_atom": 1.4, "centre_eV": -7.55, "lower_mark_eV": -9.8, "upper_mark_eV": -2.9}, "Sn 5p": {"electrons_per_atom": 2.7, "centre_eV": -3.14, "lower_mark_eV": -7.1, "upper_mark_eV": -0.5}}, "states_at_the_fermi_level_per_eV_per_atom": 0.42, "mean_states_per_eV_per_atom_in_ranges_from_the_fermi_level": {"−1.5 to 0 eV": 0.56, "−0.3 to 0 eV": 0.47, "0 to 0.3 eV": 0.4, "0 to 1.5 eV": 0.35}, "shares_at_the_fermi_level_percent": {"Sn 5p": 55, "Rh 4d": 28, "Sn 5s": 9, "the rest": 8}, "states_at_the_fermi_level_per_eV_per_atom_of_its_element": {"Rh 4d": 0.41, "Sn 5s": 0.065, "Sn 5p": 0.4}}, "structure": {"cell": {"a": 4.395, "c": 27.497}, "sites": [["Mg", "3a", 0, 0, 0], ["Rh", "6c", 0, 0, 0.0989], ["Sn", "6c", 0, 0, 0.2], ["Sn", "6c", 0, 0, 0.3965]], "relaxed_in": "r²SCAN", "starting_structure": "a calculated one from the Alexandria database"}, "ground_state": {"method": "r²SCAN", "program": "our DFT code", "energy_above_hull_meV_per_atom": 27, "magnetic_order": "none"}, "notes_on_the_results": {"notes": ["Within 1.5 eV of the Fermi level the density of states, per eV and atom and averaged over about 0.1 eV, is highest (0.68) at −1.25 eV. Within 1.5 eV of the Fermi level it is lowest (0.23) at +1.05 eV."]}, "run_times": {"this_property": ["Our DFT code, r²SCAN single point with density of states (7 atoms, 10×10×10 k-mesh, 17×17×17 k-mesh for the density of states): 21 s on 16 vCPUs (AMD EPYC)."]}}